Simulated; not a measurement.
{"formula": "KAg11V4O16", "space_group": "Pbca", "property": "the band gap in LAK, TASK, mTASK or HLE17, semilocal stand-ins for a hybrid", "method": {"name": "a meta-GGA made for gaps, starting from the crystal as relaxed in r²SCAN", "program": "VASP 6.6.1", "settings": {"functional": "LAK"}, "in_general": "Each meta-GGA is self-consistent on the ground state's structure and magnetic order, without spin–orbit coupling. Against measured gaps, our mean signed errors for s–p semiconductors and for insulators over 4.5 eV were: TASK +0.1 and −0.5 eV, mTASK +0.4 and +0.5, LAK −0.2 and −2.4, HLE17 −0.3 and −1.7, and r²SCAN −0.6 and −2.5. All were low for oxides with empty d shells, and TASK averaged −0.7 in oxides and fluorides. VASP gives the levels, and our own scripts find the band edges. Any check in GPAW calls Libxc through a wrapper of our own for LAK and HLE17, and makes some of its PAW files afresh."}, "structure": {"cell": {"a": 10.421, "b": 16.594, "c": 10.612}, "sites": [["K", "4a", 0, 0, 0], ["Ag", "4b", 0, 0, 0.5], ["Ag", "8c", 0.0245, 0.1365, 0.276], ["Ag", "8c", 0.0307, 0.6348, 0.7913], ["Ag", "8c", 0.2106, 0.625, 0.9903], ["Ag", "8c", 0.2113, 0.1227, 0.4732], ["Ag", "8c", 0.2459, 0.2441, 0.7611], ["V", "8c", 0, 0.231, 0.9837], ["V", "8c", 0.2401, 0.003, 0.7346], ["O", "8c", 0.0825, 0.6667, 0.4237], ["O", "8c", 0.0804, 0.0005, 0.6851], ["O", "8c", 0.089, 0.2066, 0.5826], ["O", "8c", 0.1042, 0.1786, 0.8884], ["O", "8c", 0.106, 0.714, 0.1145], ["O", "8c", 0.181, 0.0797, 0.1761], ["O", "8c", 0.1869, 0.5876, 0.6762], ["O", "8c", 0.2429, 0.0032, 0.8969]], "relaxed_in": "r²SCAN", "starting_structure": "a measured one from the Crystallography Open Database"}, "values": {"band_gap_in_LAK_in_eV": null, "excess_of_the_least_direct_gap_over_the_band_gap_in_LAK_in_eV": null}, "notes_on_the_results": {"notes": ["Band gap in LAK, by VASP, on the structure that r²SCAN gave: not settled, since VASP was stopped at our time limit for one cycle."]}, "run_times": {"this_calculation": ["VASP, LAK ground state and band-edge search, unfinished, 2 runs (128 atoms, 8 k-points): 6.3 to 9.7 h each on 60 vCPUs (AMD EPYC)."]}}